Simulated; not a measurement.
{"formula": "Ti6PdN", "space_group": "P-1", "property": "optical response and colour of a metal", "method": {"name": "r²SCAN", "program": "dft", "known_error": "In our tests on 21 metals, its reflectance near 633 nm missed the measured one by 4 percentage points in the median, but by 19 to 28 in copper, TiN and AuAl₂, and in an earlier test by 38 in VN."}, "notes": ["The spectrum is that of independent particles, without local fields or spin–orbit coupling. The free electrons' damping isn't calculated, but taken as 0.1 eV. The transitions between bands are smeared by 0.1 eV, and their lifetimes, which would smooth peaks and dips, are left out.", "A reflectance is a flat surface's at normal incidence, and the colour is that of its mirror reflection in daylight. They and ε are means over polarisations. The film is free-standing and has that mean ε, and the sunlight is AM1.5G. The sphere is far smaller than the wavelength, and a value for a range is a mean over photon energy.", "The lowest plasmon is taken as the first energy at which ε₁ rises through zero with an ε₂ under 2, or under 5 if that zero is sharp. The strongest peak of energy loss can lie far higher. Over 8 eV ε₁ often grazes zero, so the plasmon can be many eV wide, and another zero could have counted. Its energy hasn't been tested against measurement."], "structure": {"cell": {"a": 4.71, "b": 5.248, "c": 5.368, "alpha": 96.93, "beta": 112.89, "gamma": 91.41}, "sites": [["Ti", "2i", 0.0932, 0.6127, 0.2551], ["Ti", "2i", 0.2875, 0.1735, 0.547], ["Ti", "2i", 0.4417, 0.6999, 0.8381], ["Pd", "1a", 0, 0, 0], ["N", "1h", 0.5, 0.5, 0.5]], "relaxed_in": "r²SCAN", "starting_structure": "a calculated one from the Alexandria database"}, "values": {"unscreened_plasma_energy_of_free_electrons_eV": 2.34, "least_unscreened_plasma_energy_over_polarisations_eV": 1.95, "polarisation_of_plasmon_and_onset": "in the direction in which the crystal conducts best", "lowest_plasmon_eV": 15.88, "interband_onset_eV": null, "reflectance_percent": {"450 nm": 52, "550 nm": 54, "633 nm": 57, "650 nm": 57}, "permittivity_at_633_nm": {"ε1": -1.6, "ε2": 22}, "interband_ε2": {"0.5 eV": 66, "0.75 eV": 50, "1 eV": 44, "1.25 eV": 37, "1.5 eV": 30, "2 eV": 22, "3 eV": 15, "5 eV": 7.7}, "plasmonic_quality_−ε1/ε2_at_633_nm": 0.07, "colour_CIELAB": {"L*": 79, "a*": 1, "b*": 3, "C*": 3}, "sunlight_absorbed_by_an_opaque_piece_percent": 41, "daylight_through_a_10_nm_film_percent": 22, "width_of_hyperbolic_range_eV": 0.0, "absorption_of_a_small_sphere_in_water_um2_per_um3": {"400 to 700 nm": 14, "700 to 1350 nm": 4.3}, "mean_interband_ε2_from_800_to_2500_nm": 43}, "ground_state": {"method": "r²SCAN", "program": "dft", "energy_above_hull_meV_per_atom": 86, "magnetic_order": "none"}, "notes_on_the_results": {"notes": ["The free electrons' plasma energy is 2.34 eV (2.7 at 56° from a, 2.4 at 36° from a and 1.9 at 37° from c). The plasmon is given for light polarised in the direction in which the crystal conducts best. That polarisation's ε₁ first rises through zero at 0.69 eV, but with an ε₂ of 53 that is too damped to count as a plasmon. The lowest zero that is sharp, or has little loss, is the plasmon at 15.88 eV.", "For light polarised in the direction in which the crystal conducts best, the ε₂ of the transitions between bands is already over 1 at 0.3 eV, the lowest energy that is looked at, so no onset is given. A clear window, in which it stays under 1 just above the plasmon, is looked for only where the plasmon lies under 5 eV.", "At 633 nm, by axis, ε is −5.5 + 24i at 32° from c, −1.2 + 21i at 48° from a and 1.8 + 22i at 39° from b. Depending on the polarisation, the reflectance runs from 54 to 61%, a contrast of 7 points.", "The absorption of a small sphere of it in water has no strong, clear peak between 0.5 and 5 eV, but rises to 68 μm² per μm³ by 5 eV. The sphere's plasmon needs ε₁ near −3.5 and a small ε₂.", "From 1.15 eV to 3.08 eV, ε₁ is negative for one polarisation and positive for another, and that is the widest of several such stretches. But to count as hyperbolic it has to be larger in size than ε₂ in both, and no such range is 0.05 eV wide. Within that stretch it comes nearest at 1.36 eV, where ε is −4.6 + 34i at 24° from a and 6.0 + 32i at 27° from b."]}, "run_times": {"this_property": ["r²SCAN single point with independent-particle optics (8 atoms, 560 k-points, 280-point k-mesh for the optics, 122 bands, k·p interpolation between the k-points): 85 s on 16 vCPUs (Intel Xeon)."]}}